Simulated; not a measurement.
{"formula": "TlTi2Cl6", "space_group": "C2/m", "property": "orbital make-up of the electronic states", "method": {"name": "r²SCAN+U+rVV10 (U = 1.4 eV on Ti), with Löwdin's projections of the states", "program": "our DFT code", "known_error": "In our tests on eleven compounds of Cr to Ni, VASP's U, which acts on other orbitals than our DFT code's, gave the d states 1 to 9 points more of the valence edge, in one made the lowest empty state another band's, and moved the d states' centre up by up to 0.4 eV and the anion's p down by up to 0.6 in the five where those were compared, while another choice of orbitals often changes a share by 10 to 60% of itself."}, "notes": ["Our DFT code projects the states on free atoms' orbitals, made orthogonal by Löwdin's method, and our own script averages over energy, so counts and shares are approximate.", "A shell's centre is the mean energy of the middle 80% of its filled states, over all its element's atoms, and its marks are the means around their 10% and 90% points. Its count includes its share of the bonds, so a formally empty shell has one too.", "Energies are from the valence-band top, and states are counted down to −17 eV. A shell may have gaps between its marks, so its centre is a mean and needn't be a level. Weight in a distant band can pull a mark far out, and the centre too.", "The U lowers the filled states of the shell that it acts on and raises the empty ones, so these figures depend on its size.", "The shares of the highest filled and the lowest empty state are means over any states that are degenerate with them. Those within 0.3 eV can differ, since a flatter band nearby can outweigh that state.", "The rest of the states lies in shells that aren't named, such as most elements' outer s, or in no orbital, as between the atoms. Most metals' empty p shells aren't projected on, so their neighbours' counts and shares take in part of that weight.", "These states are calculated without spin–orbit coupling, which would split Tl 6p.", "The remaining notes are on the crystal's structure and ground state.", "In our tests on five chlorides and bromides, the gap in r²SCAN with a U was up to 1.5 eV too narrow.", "r²SCAN+U+rVV10 can choose the wrong magnetic order, or give one to a crystal that really has none.", "A U can give moments to a compound with one d electron that really has none, as it does the metal SrVO₃, and VO₂, whose ions really pair.", "With a U, an order of the d orbitals can distort a crystal far more than it really does."], "caution": "The crystal's structure or ground state is in some doubt; see the notes after the results.", "values": {"filled_shells": {"Tl 6s": {"electrons_per_atom": 2.0, "centre_eV": -4.82, "lower_mark_eV": -6.5, "upper_mark_eV": -2.6}, "Tl 6p": {"electrons_per_atom": 0.7, "centre_eV": null, "lower_mark_eV": null, "upper_mark_eV": -3.2}, "Ti 3d": {"electrons_per_atom": 2.5, "centre_eV": -2.42, "lower_mark_eV": null, "upper_mark_eV": -0.1}, "Cl 3p": {"electrons_per_atom": 5.5, "centre_eV": -4.2, "lower_mark_eV": -5.5, "upper_mark_eV": -3.0}}, "shares_within_0.3_eV_of_the_valence_band_top_percent": {"Ti 3d": 85, "Cl 3p": 12, "Tl 6p": 1, "the rest": 2}, "shares_within_0.3_eV_of_the_conduction_band_bottom_percent": {"Ti 3d": 86, "Cl 3p": 12, "Tl 6p": 1, "the rest": 1}, "shares_of_the_highest_filled_state_percent": {"Ti 3d": 83, "Cl 3p": 16, "the rest": 1}, "shares_of_the_lowest_empty_state_percent": {"Ti 3d": 88, "Cl 3p": 9, "Tl 6p": 1, "the rest": 2}, "other_spins_edge_below_the_valence_band_top_eV": 2.11, "other_spins_edge_above_the_conduction_band_bottom_eV": 1.39, "top_and_bottom_have_opposite_spins": false}, "structure": {"cell": {"a": 6.394, "b": 10.771, "c": 7.253, "beta": 90.89}, "sites": [["Tl", "2a", 0, 0, 0], ["Ti", "4h", 0, 0.3415, 0.5], ["Cl", "4i", 0.3714, 0, 0.7135], ["Cl", "8j", 0.1711, 0.1761, 0.3114]], "relaxed_in": "r²SCAN+U+rVV10 (U = 1.4 eV on Ti)", "starting_structure": "a calculated one from the Alexandria database"}, "ground_state": {"method": "r²SCAN+U+rVV10", "program": "our DFT code", "energy_above_hull_meV_per_atom": 25, "magnetic_order": "ferromagnetic", "kind_of_order_is_decided_in_this_method": false}, "notes_on_the_results": {"notes": ["Part of Tl 6p lies far down, among the s bands, which pull its lower mark down to −16.5 eV, and can pull its centre too, which comes out at −7.37 eV, so neither is given as a value.", "Part of Ti 3d lies far down, among the s bands, which pull its lower mark down to −7.2 eV, so that isn't given as a value.", "The remaining notes are on the crystal's structure and ground state.", "The crystal's relaxation began in space group P-31m with 9 atoms in the primitive cell, and didn't keep that symmetry.", "The magnetic order is undecided, since the lowest states are too close to rank with confidence.", "The electrons with a U may settle in several states, and this is the lowest that a search found in this cell."]}, "run_times": {"this_property": ["Our DFT code, r²SCAN+U+rVV10 single point with density of states (9 atoms, 144 k-points, 800-point k-mesh for the density of states, spin-polarised): 63 s on 16 vCPUs (Intel Xeon)."]}}